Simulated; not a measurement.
{"formula": "V2ZnGa", "space_group": "P4/mmm", "property": "electric field gradients and quadrupole couplings", "method": {"name": "r²SCAN", "program": "dft", "known_error": "In our tests on 74 crystals, none a known magnet or with a U, 83 quadrupole couplings lay typically 10% from the measured ones, but small ones can be far off, and in four salts with nearly degenerate d orbitals Fe's Mössbauer splittings were mostly 1.6 to 3 times too large."}, "notes": ["The gradients are for atoms at rest. Vzz is the tensor's principal value of largest size. A coupling is the size of eQVzz/h, for the isotope's tabulated quadrupole moment Q (Stone, IAEA, INDC(NDS)-0833, 2021).", "The gradients are those of the magnetic state, whose order, uneven filling of the orbitals or slight distortion can give a site a gradient or an asymmetry that the structure's symmetry forbids. Where it makes a site's atoms differ, the largest is given. An NQR line leaves out the hyperfine field of that order, which would split it.", "The remaining notes are on the crystal's structure and ground state.", "r²SCAN can give a metal moments that are too large, or that the real one lacks, and can choose the wrong order.", "r²SCAN's large moments on V made several metals' volumes over 5% too large in our tests."], "caution": "Some of these results are doubtful; see the notes after them.", "values": {"sites": {"V": {"Vzz_1e21_V_per_m2": -0.9, "asymmetry": 0.86, "isotope": "51V", "quadrupole_coupling_size_MHz": 1.13, "highest_NQR_line_MHz": 0.222}, "Zn": {"Vzz_1e21_V_per_m2": -6.21, "asymmetry": 0.0, "isotope": "67Zn", "quadrupole_coupling_size_MHz": 18.3, "highest_NQR_line_MHz": 5.49}, "Ga": {"Vzz_1e21_V_per_m2": -7.37, "asymmetry": 0.0, "Vzz_axis": "along c", "isotope": "69Ga", "quadrupole_coupling_size_MHz": 30.5, "highest_NQR_line_MHz": 15.2}}}, "structure": {"cell": {"a": 3.749, "c": 3.993}, "sites": [["V", "2e", 0, 0.5, 0.5], ["Zn", "1a", 0, 0, 0], ["Ga", "1c", 0.5, 0.5, 0]], "relaxed_in": "r²SCAN", "starting_structure": "a calculated one from the Alexandria database"}, "ground_state": {"method": "r²SCAN", "program": "dft", "energy_above_hull_meV_per_atom": 0, "magnetic_order": "antiferromagnetic"}, "notes_on_the_results": {"notes": ["By Löwdin's projections, Ga's p orbital along the axis of Vzz holds 1.06 electrons, and the two across it 0.98 each on average. These counts move charge from anions to cations, so they compare only between sites with like neighbours, and to about 0.03 electron. In our tests an imbalance of under 0.2 electron followed the gradient poorly.", "At V and Zn, a coarser mesh of k-points may change the gradient by up to a quarter, or by 0.04 × 10²¹ V/m² where it is small.", "Where the asymmetry is near 1, Vzz's sign and axis say little."]}, "run_times": {"this_property": ["r²SCAN single point with electric field gradients, 2 runs (8 atoms, spin-polarised): 18 s (1,620 k-points) and 28 s (3,388 k-points) on 16 vCPUs (AMD EPYC).", "r²SCAN single point (8 atoms, 784 k-points, spin-polarised): 26 s on 4 vCPUs (AMD EPYC).", "Together these used 14 vCPU-minutes."]}}